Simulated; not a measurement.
{"formula": "AcCoIrO6", "space_group": "P312", "property": "magnetocrystalline anisotropy and orbital moments", "method": {"name": "r²SCAN with spin–orbit coupling, in the projected form, by second variation", "program": "dft", "known_error": "Our tests hardly cover such a crystal, and so don't give its error. r²SCAN has no unique form for spins that can tilt. On 60 random magnets with small cells, in the DFT code but with older PAW data and coarser k-meshes, the spin–orbit part in its multicollinear form, which we trust less, differed from the projected form's by a median of 21%, and had the other sign for 6. In the projected form, second variation came within 10% of self-consistent runs for 56 of the 58 of those that had both."}, "notes": ["These values belong to the calculated collinear order, which may well not be the real one, and another order would have others.", "With so heavy an element, second variation can be a third off a self-consistent result.", "With 4d and 5d ions we have set three insulators against measurements, whose sizes are uncertain by a factor of two or three. For SrRu₂O₆ and NaOsO₃ r²SCAN gave the measured easy axis, but a smaller size, by up to about five times, or fifteen with canting left out. For (NH₄)₂ReF₆, with rubidium standing in for its ammonium, it gave about twice the size that a powder's susceptibility suggests, and the other sign.", "The anisotropy is for 0 K, and includes the dipolar energy. We haven't tested the orbital moments against measurements.", "The remaining notes are on the crystal's structure and ground state.", "The magnetic orders were compared without spin–orbit coupling, which is strong on Ir, and can change which is lowest.", "r²SCAN+U can choose the wrong magnetic order, or give one to a crystal that really has none."], "caution": "Some of these results are doubtful; see the notes after them.", "values": {"anisotropy_constant_MJ_per_m3": 29.9, "anisotropy_energy_meV_per_magnetic_atom": 22, "easy_axis": "c", "direction_is_clear_of_the_known_error": null, "orbital_moments_μB": {"spins along c": {"Co": 0.055, "Ir": -0.011, "O": 0.016}, "spins along [1 −1 0]": {"Co": 0.015, "Ir": 0.027, "O": 0.011}}}, "structure": {"cell": {"a": 5.078, "c": 5.385}, "sites": [["Co", "1a", 0, 0, 0], ["Ac", "1d", "1/3", "2/3", 0.5], ["Ir", "1e", "2/3", "1/3", 0], ["O", "6l", 0.3295, 0.0401, 0.8027]], "relaxed_in": "r²SCAN+U (U = 2.3 eV on Co)", "starting_structure": "a calculated one from the Alexandria database"}, "ground_state": {"method": "r²SCAN+U", "program": "dft", "energy_above_hull_meV_per_atom": 1, "magnetic_order": "antiferromagnetic"}, "notes_on_the_results": {"notes": ["Its anisotropy is larger than any that has been measured without f electrons, so it is probably much too high.", "In the calculated order, spins are parallel out to 5.08 Å, and opposed in all of the Ir–Ir pairs at 5.38 Å and in all at 7.40 Å. The real crystal's pattern can be another.", "These values may be far off, even in sign, since it is an insulator whose Ir has a d orbital of the minority spin that is 57% full.", "Spin–orbit coupling is added to the collinear state by second variation. In r²SCAN the spin moments within atomic spheres are Co ±0.22, Ir ±1.01, O ±0.18 μB. This calculation leaves out the U, so its moments and gap differ from the ground state's. Without spin–orbit coupling, and on a rough k-mesh, the gap is about 0.4 eV.", "The easy axis comes out as c. Spins at right angles to it, along [1 −1 0], cost 22.43 meV per magnetic atom more, so K = 29.89 MJ/m³, to within about 0.07 from the k-points and their smearing.", "In meV per magnetic atom, the energy along [1 −1 0] less that along c is made of +22.46 from spin–orbit coupling in second variation and −0.03 from the dipolar fields between the atoms (without a sample's shape). Half the change in each element's spin–orbit energy is Co +1.14, Ac −0.26, Ir +22.75, O +0.32. That splits what two elements cause together equally between them, and would add up to the first part if second order were exact.", "Orbital moments are means over a site's atoms, projected on orthogonalised (Löwdin) atomic orbitals, in second variation, and positive where parallel to the atom's spin.", "The dipolar part is summed over the spin density of the run without spin–orbit coupling. It leaves out each atom's field on itself, taking an atom to be all the points that lie nearest to it.", "In its projected form, r²SCAN sees the spin density only along the direction that is being tested, so a tilt of the spins away from that direction has no exchange field.", "The finest k-mesh has 600 points, with a smearing of 0.05 eV. The directions are compared by their free energies at that smearing. The PAW data and the cutoff, of 627 eV, are the defaults of the DFT code.", "The remaining notes are on the crystal's structure and ground state.", "The crystal has moments on Ir, which has no U, and in our tests on such compounds the gap in r²SCAN+U was typically a third of HSE06's."]}, "run_times": {"this_property": ["r²SCAN single point (18 atoms, 75 k-points, spin-polarised): 20 s on 4 vCPUs (Intel Xeon).", "NumPy and SciPy, dipolar sum over the spin density: 13 s on 4 vCPUs (Intel Xeon).", "r²SCAN single point with force-theorem magnetic anisotropy, continued from the converged state (18 atoms, 75 k-points, 600-point k-mesh for the non-self-consistent bands, spin-polarised): 4.4 min on 4 vCPUs (Intel Xeon).", "Together these used 20 vCPU-minutes."]}}